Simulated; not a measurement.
{"formula": "BaMn2O4(O2)2", "space_group": "Fddd", "property": "band gap", "method": {"name": "HSE06, without phonons or spin–orbit coupling", "program": "dft", "known_error": "In our tests on 44 magnetic insulators of 3d metals, HSE06 missed the measured gap, mostly an edge of absorption, by 0.7 eV on average, and was usually too wide."}, "notes": ["Whether the gap is direct is judged in the zone of the magnetic cell, which is twice as large as the crystal's primitive cell and folds its bands.", "The remaining notes are on the crystal's structure and ground state.", "r²SCAN can choose the wrong magnetic order, or give one to a crystal that really has none."], "caution": "The crystal's structure or ground state is in some doubt; see the notes after the results.", "structure": {"origin_choice": 2, "cell": {"a": 5.327, "b": 14.167, "c": 15.655}, "sites": [["Ba", "8a", 0.125, 0.125, 0.125], ["Mn", "16f", 0.125, 0.379, 0.125], ["O", "32h", 0.0021, 0.1215, 0.4916], ["O", "32h", 0.1189, 0.0387, 0.8998]], "relaxed_in": "r²SCAN", "starting_structure": "a calculated one from the Open Quantum Materials Database"}, "values": {"band_gap_eV": 2.28, "gap_type": "indirect, but nearly direct", "least_direct_gap_eV": 2.29}, "ground_state": {"method": "r²SCAN", "program": "dft", "energy_above_hull_meV_per_atom": 161, "band_gap_eV": 0.84, "magnetic_order": "antiferromagnetic"}, "notes_on_the_results": {"notes": ["The remaining notes are on the crystal's structure and ground state.", "Another structure of this formula, one from the Materials Project in space group Fddd too but with its atoms arranged differently, lies 34 meV per atom below the crystal.", "In its magnetic order, a distortion strains the crystal by up to 0.2% and shifts atoms by up to 0.07 Å, which is averaged out in the structure that is given."]}, "run_times": {"this_property": ["HSE06 single point with band energies (44 atoms, 12 k-points, bands at 4 k-points, spin-polarised): 83 s on 32 vCPUs (AMD EPYC)."]}}